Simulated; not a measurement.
{"formula": "CaCuScTe3", "space_group": "P2_1/m", "property": "Seebeck coefficient against doping and temperature", "of": {"carriers": "holes"}, "method": {"name": "Boltzmann equation at a constant relaxation time, on HSE06's bands with spin–orbit coupling, as our own script fitted them to its levels and r²SCAN's", "program": "The DFT code and BoltzTraP2 26.3.1", "known_error": "In our tests on 16 doped crystals with gaps under 1 eV in r²SCAN, it missed 66 measured coefficients by 20 μV/K in the median, and nine in ten by under 70. Our checks add no k-points between the lines that a note describes, so a value can occasionally be off by several times what they show, above all where many bands cross near an edge, as in a supercell."}, "notes": ["Each mass is that of one parabolic band with as many holes and the same conductivity or Seebeck coefficient. Those are of the holes alone, and count the undoped crystal's own among them.", "The values without an axis are for grains of all orientations side by side. In so low a symmetry the axes are the conductivity's principal ones, which are found anew at each doping and temperature.", "While one sign of carrier conducts, the coefficient depends on how the relaxation time changes with energy, and not on its length. The second set of values has scattering in proportion to the density of states, which in doped crystals missed measurements by more, nearly always falling short, and sometimes had the wrong sign.", "Doping only moves the Fermi level in the static crystal's bands, which is crude at 10²¹ per cm³. Phonon drag and polarons are left out, and whether the crystal can be so doped or so heated isn't calculated.", "The remaining notes are on the crystal's structure and ground state.", "r²SCAN+rVV10 puts Cu's and Ag's filled d levels too high, so such a compound's gap is typically 0.6 to 1.1 eV too narrow, and can close.", "With spin–orbit coupling a gap in r²SCAN+rVV10 is usually too narrow, so it needn't be nearer the real one than the gap without."], "caution": "Some of these results are doubtful; see the notes after them.", "values": {"net_doping_per_cm3": [1e+18, 1e+19, 1e+20, 1e+21], "seebeck_coefficient_microvolt_per_K": {"300 K": [415, 228, 98, 19], "600 K": [534, 343, 174, 43], "900 K": [218, 396, 222, 67]}, "seebeck_coefficient_with_scattering_by_density_of_states_microvolt_per_K": {"300 K": [345, 159, 37, 7], "600 K": [447, 257, 98, 16], "900 K": [130, 311, 147, 28]}, "seebeck_coefficient_by_axis_microvolt_per_K": {"best conducting": {"300 K": [411, 224, 92, 21], "600 K": [527, 337, 169, 44], "900 K": [218, 392, 220, 70]}, "second": {"300 K": [423, 236, 108, 15], "600 K": [544, 352, 177, 36], "900 K": [274, 404, 220, 58]}, "third": {"300 K": [411, 223, 95, 31], "600 K": [524, 352, 192, 58], "900 K": [61, 380, 249, 81]}}, "conductivity_over_relaxation_time_1e18_per_ohm_m_s": {"300 K": [0.066, 0.63, 5.2, 37], "600 K": [0.055, 0.54, 4.9, 35], "900 K": [0.1, 0.48, 4.5, 33]}, "conductivity_over_relaxation_time_by_axis_1e18_per_ohm_m_s": {"best conducting": {"300 K": [0.12, 1.1, 8.6, 60], "600 K": [0.092, 0.9, 8.0, 57], "900 K": [0.17, 0.8, 7.3, 54]}, "second": {"300 K": [0.069, 0.67, 6.0, 39], "600 K": [0.061, 0.61, 5.8, 38], "900 K": [0.1, 0.56, 5.3, 36]}, "third": {"300 K": [0.012, 0.12, 0.9, 11], "600 K": [0.01, 0.099, 0.91, 10], "900 K": [0.037, 0.1, 0.93, 9.5]}}, "undoped_seebeck_coefficient_microvolt_per_K": {"300 K": -12, "600 K": -37, "900 K": -31}, "undoped_seebeck_coefficient_with_scattering_by_density_of_states_microvolt_per_K": {"300 K": 379, "600 K": -5, "900 K": -96}, "undoped_seebeck_coefficient_by_axis_microvolt_per_K": {"best conducting": {"300 K": 62, "600 K": -21, "900 K": -30}, "second": {"300 K": -367, "600 K": -216, "900 K": -158}, "third": {"300 K": 680, "600 K": 433, "900 K": 358}}, "undoped_conductivity_over_relaxation_time_1e18_per_ohm_m_s": {"300 K": 2.4e-06, "600 K": 0.0057, "900 K": 0.096}, "undoped_conductivity_over_relaxation_time_by_axis_1e18_per_ohm_m_s": {"best conducting": {"300 K": 4.1e-06, "600 K": 0.0094, "900 K": 0.16}, "second": {"300 K": 2.4e-06, "600 K": 0.0058, "900 K": 0.099}, "third": {"300 K": 8e-07, "600 K": 0.0019, "900 K": 0.032}}, "undoped_carriers_of_each_sign_per_cm3": {"300 K": 18000000000000.0, "600 K": 5e+16, "900 K": 9.2e+17}, "fermi_level_below_the_valence_band_top_eV": {"300 K": [-0.06, 0.01, 0.12, 0.39], "600 K": [-0.18, -0.06, 0.09, 0.38], "900 K": [-0.31, -0.16, 0.04, 0.37]}, "conductivity_mass_in_electron_masses": {"300 K": [0.43, 0.45, 0.55, 0.77], "600 K": [0.52, 0.53, 0.58, 0.8], "900 K": [0.59, 0.59, 0.62, 0.85]}, "seebeck_mass_in_electron_masses": {"300 K": [0.54, 0.57, 0.76, 0.65], "600 K": [0.71, 0.72, 0.82, 0.71], "900 K": [0.79, 0.79, 0.83, 0.76]}, "highest_power_factor_over_relaxation_time_1e10_W_per_m_K2_s": {"300 K": 5.8, "600 K": 16, "900 K": 26}, "doping_at_that_power_factor_per_cm3": {"300 K": 2e+20, "600 K": 2e+20, "900 K": 3e+20}, "seebeck_coefficient_at_that_power_factor_microvolt_per_K": {"300 K": 72, "600 K": 126, "900 K": 153}, "with_a_coefficient_of_at_least_100_microvolt_per_K": {"highest_power_factor_over_relaxation_time_1e10_W_per_m_K2_s": {"300 K": 4.9}, "doping_at_that_power_factor_per_cm3": {"300 K": 9e+19}, "seebeck_coefficient_at_that_power_factor_microvolt_per_K": {"300 K": 101}}, "gap_of_these_bands_eV": 0.7}, "structure": {"cell": {"a": 8.273, "b": 4.133, "c": 9.711, "beta": 103.53}, "sites": [["Ca", "2e", 0.2006, 0.25, 0.2726], ["Cu", "2e", 0.0729, 0.25, 0.5797], ["Sc", "2e", 0.6774, 0.25, 0.1672], ["Te", "2e", 0.0851, 0.25, 0.8542], ["Te", "2e", 0.5767, 0.25, 0.851], ["Te", "2e", 0.7453, 0.25, 0.4716]], "relaxed_in": "r²SCAN+rVV10", "starting_structure": "a calculated one from the Alexandria database"}, "ground_state": {"method": "r²SCAN+rVV10", "program": "dft", "energy_above_hull_meV_per_atom": 10, "magnetic_order": "none"}, "notes_on_the_results": {"notes": ["The bands are r²SCAN's, corrected by a fit to HSE06's own levels at 36 k-points. Near the edges the fit misses a point that is left out of it by about 4 meV, on average.", "The bands have a gap of 0.70 eV, against a gap of 0.27 eV in r²SCAN with spin–orbit coupling. HSE06 was made self-consistent on a thin k-mesh, which can widen a narrow gap by about 0.05 eV.", "Within 0.3 eV of their top, the valence bands have maxima at Γ (one valley) and at Γ (one valley, 0.24 eV lower).", "The sums count the calculated bands' states within 1.2 eV of the band edges, with BoltzTraP2's limit on the Fermi function's argument (fd._FD_XMAX) set to 60. For the second set, our script finds the mean squared velocity at each energy in bins of 0.005 meV, on up to eight randomly shifted k-meshes.", "BoltzTraP2 interpolated the bands from 1,080 k-points that symmetry leaves distinct, and misses further points near the edges by about 1 meV. The crystal's lattice planes lie up to 9.4 Å apart, so each k-point near a band edge was put on a line of 16 across the zone, at right angles to those planes. As a check, the sums were repeated with lines of half as many, and with a Fourier series that is smoother from one line to the next, each time with other random shifts. That changes the given tables of Seebeck coefficients and conductivities by 4% or less, with a coefficient's size taken as at least 86 μV/K and at most 500.", "The undoped crystal's own electrons and holes change the coefficient by 10 μV/K or more up to 10¹⁹ per cm³ at 900 K, and the second set's often at heavier doping and lower temperature too. Those values hang on the gap, and on giving electrons and holes the same relaxation time.", "The undoped values hang on the gap, and the coefficient above all on the assumption that electrons and holes have the same relaxation time. At 300 K the two sets disagree even in its sign, so the bands alone don't settle it. At 300 and 600 K they hold only for a perfect crystal, since a real one's defects can outnumber so few carriers.", "The highest power factor is sought among the dopings of 10¹⁷ to 10²¹ per cm³ that give the coefficient the carriers' own sign, and leave the Fermi level within 0.5 eV of the gap. At 300 K its coefficient is under 100 μV/K in size, so the carriers' own conduction of heat would leave a poor thermoelectric."]}, "run_times": {"this_property": ["r²SCAN single point, 2 runs (12 atoms): 13 s (30 k-points) and 31 s (120 k-points) on 4 vCPUs (AMD EPYC).", "r²SCAN single point with band energies (12 atoms, 80 k-points, bands at 141 k-points): 25 s on 16 vCPUs (AMD EPYC).", "r²SCAN single point with band energies (12 atoms, 80 k-points, bands at 20 k-points): 20 s on 4 vCPUs (AMD EPYC).", "r²SCAN+SOC single point with band energies, 7 runs (12 atoms, 60 k-points): from 28 s (bands at 20 k-points) to 1.9 min (bands at 65 k-points) on 16 vCPUs (Intel Xeon), summing to 7.2 min.", "Gaussian-process model of a hybrid's correction to the bands, 3 runs: 1 s each on 4 vCPUs (Intel Xeon), summing to 3 s.", "HSE06+SOC single point with band energies, 3 runs (12 atoms, 12 k-points, light settings): from 94 s (bands at 9 k-points) to 3.2 min (bands at 12 k-points) on 32 vCPUs (Intel Xeon), summing to 7.2 min.", "r²SCAN+SOC single point with band energies, 10 runs (12 atoms, 60 k-points): from 68 s (bands at 79 k-points) to 2.9 min (bands at 80 k-points) on 16 vCPUs (Intel Xeon), summing to 20 min.", "BoltzTraP2, band interpolation and Boltzmann transport, 3 runs (12 atoms, 7 bands): from 9 s (550 irreducible k-points) to 19 s (1,080 irreducible k-points) on 4 vCPUs (AMD EPYC), summing to 44 s.", "BoltzTraP2, band interpolation and search for valleys (12 atoms, 7 bands, 293 irreducible k-points): 4 s on 4 vCPUs (AMD EPYC).", "Together these used 11 vCPU-hours."]}}